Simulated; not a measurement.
{"formula": "Ba2YCu3O7", "space_group": "Pmmm", "property": "a calculation that gave no result", "of": "relaxed structure and ground state", "method": {"name": "HSE06", "program": "dft", "in_general": "The crystal is relaxed with density functional theory in a plane-wave PAW code, using HSE06, a hybrid functional with a quarter of exact exchange at short range, with spin. DFT starts from a learned potential's guess (PET-MAD or PET-OMat) where that lies near the starting structure, and from the starting structure too where the guess goes far. A few collinear magnetic orders are tried wherever a moment survives, and the relaxation keeps the starting symmetry unless such an order lowers it. All this is at 0 K, for perfectly ordered crystals, without zero-point energy, spin–orbit coupling, a Hubbard U or long-range dispersion forces. Here r²SCAN relaxes each crystal first and searches its magnetic orders. HSE06 then relaxes it again on a coarser k-mesh, and its energy is corrected to the usual mesh by the change that r²SCAN shows between the two. That leaves an error of about 2 meV per atom in an insulator, and up to 20 in a metal. Where both functionals give a crystal no moments and a gap of over 0.15 eV, and r²SCAN shows that the coarser mesh displaces its structure, that is corrected in the same way."}, "notes": ["Its times may leave out other runs that it had begun."], "structure": {"relaxed_in": null, "starting_structure": "a measured one from the Crystallography Open Database", "before_relaxation": {"space_group": "Pmmm", "cell": {"a": 3.814, "b": 3.881, "c": 11.639}, "sites": [["Ba", "2q", 0, 0, 0.3173], ["Y", "1a", 0, 0, 0], ["Cu", "1h", 0.5, 0.5, 0.5], ["Cu", "2t", 0.5, 0.5, 0.1455], ["O", "1d", 0.5, 0, 0.5], ["O", "2r", 0, 0.5, 0.1225], ["O", "2s", 0.5, 0, 0.123], ["O", "2t", 0.5, 0.5, 0.3412]]}}, "notes_on_the_results": {"notes": ["It was stopped before it finished."]}, "run_times": {"this_calculation": ["r²SCAN single point, 8 runs (13 atoms): from 13 s (120 k-points, light settings) to 40 s (120 k-points, spin-polarised, light settings) on 4 vCPUs, summing to 3.2 min.", "r²SCAN single point, 10 runs (spin-polarised): from 8 s (26 atoms, 64 k-points, light settings) to 1.7 min (13 atoms, 486 k-points) on 16 vCPUs, summing to 4.6 min.", "r²SCAN relaxation, 3 runs (5 steps): from 21 s (13 atoms, 486 k-points) to 38 s (13 atoms, 240 k-points, spin-polarised) on 16 vCPUs, summing to 80 s.", "r²SCAN+U single point, 10 runs: from 13 s (13 atoms, 120 k-points, spin-polarised, light settings) to 34 s (26 atoms, 25 k-points, spin-polarised, light settings) on 4 vCPUs, summing to 4.1 min.", "r²SCAN+U single point, 16 runs (spin-polarised): from 9 s (26 atoms, 60 k-points, light settings) to 44 s (26 atoms, 243 k-points) on 16 vCPUs, summing to 5.0 min.", "r²SCAN+U search for the lowest filling of the orbitals, 2 runs (spin-polarised, light settings): 15 s (26 atoms, 9 k-points) and 2.6 min (13 atoms, 18 k-points) on 4 vCPUs (Intel Xeon).", "HSE06 single point, 4 runs (26 atoms, 64 k-points, spin-polarised): 5.1 to 30 min each on 32 vCPUs, summing to 66 min.", "HSE06 single point, 2 runs (13 atoms, 128 k-points): 2.0 to 2.6 min each on 16 vCPUs.", "PBEsol+U single point (26 atoms, 9 k-points, spin-polarised): 26 s on 4 vCPUs (Intel Xeon).", "PBEsol+U search for the lowest filling of the orbitals, 2 runs (26 atoms, 9 k-points, spin-polarised, light settings): 58 s to 2.7 min each on 4 vCPUs (Intel Xeon).", "PBEsol+U single point, 3 runs (26 atoms, 9 k-points, spin-polarised): 26 to 30 s each on 4 vCPUs (Intel Xeon), summing to 85 s.", "HSE06 relaxation, unfinished, 2 runs (26 atoms, 64 k-points, spin-polarised): 10 h each on 32 vCPUs (AMD EPYC).", "Together these used 681 vCPU-hours."]}}